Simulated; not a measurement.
{"formula": "C3H9NOSi", "space_group": "P2_1/c", "property": "effective masses", "method": {"name": "r²SCAN+rVV10 without spin–orbit coupling or phonons, as the bare bands' conductivity masses, averaged over each edge's carriers at 300 K", "program": "The DFT code and BoltzTraP2 26.3.1"}, "notes": ["A carrier's mass is the harmonic mean over directions.", "The distance to the next band is the least at one k-point, among the states within 0.1 eV of the edge.", "Coordinates of k are in the reciprocal axes of the conventional cell.", "The remaining notes are on the crystal's structure and ground state.", "In a crystal of molecules, the gap in r²SCAN+rVV10 was typically 35 to 45% narrower than by G₀W₀ in our tests."], "caution": "Some of these results are doubtful; see the notes after them.", "structure": {"cell": {"a": 8.241, "b": 7.24, "c": 9.359, "beta": 93.18}, "sites": [["N", "4e", 0.214, 0.0637, 0.3419], ["H", "4e", 0.0961, 0.7056, 0.691], ["H", "4e", 0.0823, 0.5494, 0.1746], ["H", "4e", 0.1019, 0.6895, 0.0214], ["H", "4e", 0.1602, 0.1342, 0.0792], ["H", "4e", 0.1581, 0.0128, 0.9171], ["H", "4e", 0.3345, 0.1385, 0.9762], ["H", "4e", 0.3573, 0.0777, 0.6883], ["H", "4e", 0.4117, 0.7716, 0.8706], ["H", "4e", 0.4093, 0.6191, 0.6391], ["Si", "4e", 0.4655, 0.607, 0.7915], ["C", "4e", 0.0469, 0.6805, 0.1248], ["C", "4e", 0.1336, 0.1964, 0.3941], ["C", "4e", 0.2026, 0.1388, 0.9705], ["O", "4e", 0.3864, 0.0855, 0.361]], "relaxed_in": "r²SCAN+rVV10", "starting_structure": "a measured one from the Crystallography Open Database"}, "values": {"electron_mass_mₑ": 2.7, "electron_masses_by_direction_mₑ": {"along b": 1.5, "at 8° from c": 3.7, "at 8° from the normal to the bc plane": 5.7}, "electron_density_of_states_mass_mₑ": 4.3, "effective_density_of_conduction_states_at_300_K_per_cm3": 2.2e+20, "conduction_bottom_at": "zone-boundary point k = (0, 0.5, 0)", "distance_to_the_next_conduction_band_eV": 0.0, "hole_mass_mₑ": 7.3, "hole_masses_by_direction_mₑ": {"at 8° from c": 4.5, "along b": 8.5, "at 8° from the normal to the bc plane": 14}, "hole_density_of_states_mass_mₑ": 9.9, "effective_density_of_valence_states_at_300_K_per_cm3": 7.8e+20, "valence_top_at": "zone-boundary point k = (0.5, 0, 0)", "distance_to_the_next_valence_band_eV": 0.0}, "ground_state": {"method": "r²SCAN+rVV10", "program": "dft", "energy_above_hull_meV_per_atom": 436, "magnetic_order": "none"}, "notes_on_the_results": {"notes": ["Two bands meet at the conduction bottom, to within 5 meV.", "The remaining notes are on the crystal's structure and ground state.", "Its volume ends 9% smaller than in the measured structure from which it began. The calculation leaves out thermal and zero-point expansion."], "on_the_method": {"known_error": "We have no test on crystals of molecules or on bands as narrow as its holes', whose masses depend strongly on the functional, and whose real carriers often hop as small polarons."}}, "run_times": {"this_property": ["r²SCAN+rVV10 single point with band energies, 6 runs (60 atoms, 24 k-points): from 6 s (bands at 2 k-points) to 38 s (bands at 320 k-points) on 16 vCPUs (AMD EPYC), summing to 2.1 min.", "BoltzTraP2, band interpolation and Boltzmann transport (60 atoms, 9 bands, 482 irreducible k-points): 4 s on 4 vCPUs (AMD EPYC).", "Together these used 34 vCPU-minutes."]}}